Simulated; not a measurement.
{"formula": "CsSmCdSe3", "space_group": "Cmcm", "property": "relaxed structure and ground state", "method": {"name": "optB86b-vdW", "program": "VASP 6.6.1", "in_general": "The crystal is relaxed with density functional theory in VASP, a plane-wave PAW code, using optB86b-vdW, a nonlocal van der Waals functional, with spin. DFT starts from a learned potential's guess (PET-MAD or PET-OMat) where that lies near the starting structure, and from the starting structure too where the guess goes far. A few collinear magnetic orders are tried wherever a moment survives, and the relaxation keeps the starting symmetry unless such an order lowers it. All this is at 0 K, for perfectly ordered crystals, without zero-point energy, spin–orbit coupling or a Hubbard U. VASP gives the energies, forces and stresses, and our own optimiser moves the atoms and the cell, with the stress corrected for the finite cutoff.", "caveats": ["Holding 4f in the core can leave false steps in formation energy against La and Lu, which keep it in the valence. We haven't measured them in optB86b-vdW. A frozen 4f shell overstates the lanthanides' contraction. In our r²SCAN tests against measured cells, insulators' volumes were typically 2% too large with Pr or Nd and 1 to 2% too small with Dy to Tm, against 0.5% too large with Y, La or Lu.", "Our PAW files hold the 4f electrons of Sm in the core, as those of a trivalent ion, so its 4f moments and levels are left out unless a method treats that shell by name."]}, "notes": ["Sm is calculated as trivalent, with its 4f electrons held in the core, so their moment and levels are left out.", "Holding 4f in the core can leave false steps in formation energy against La and Lu, which keep it in the valence. We haven't measured them in optB86b-vdW. A frozen 4f shell overstates the lanthanides' contraction. In our r²SCAN tests against measured cells, insulators' volumes were typically 2% too large with Pr or Nd and 1 to 2% too small with Dy to Tm, against 0.5% too large with Y, La or Lu."], "values": {"volume_Å3_per_atom": 31.71, "density_g_per_cm3": 5.52, "formation_energy_eV_per_atom": -1.401, "band_gap_eV": 1.99, "least_direct_gap_eV": 1.99, "magnetic_order_without_4f_moments": "none"}, "structure": {"cell": {"a": 4.305, "b": 15.787, "c": 11.198}, "sites": [["Cs", "4c", 0, 0.256, 0.25], ["Sm", "4a", 0, 0, 0], ["Cd", "4c", 0, 0.5411, 0.25], ["Se", "4c", 0, 0.9377, 0.25], ["Se", "8f", 0, 0.3762, 0.5475]], "relaxed_in": "optB86b-vdW", "starting_structure": "a measured one from the Crystallography Open Database", "before_relaxation": {"space_group": "Cmcm", "cell": {"a": 4.3, "b": 15.779, "c": 11.201}, "sites": [["Cs", "4c", 0, 0.2575, 0.25], ["Sm", "4a", 0, 0, 0], ["Cd", "4c", 0, 0.5407, 0.25], ["Se", "4c", 0, 0.9397, 0.25], ["Se", "8f", 0, 0.3783, 0.5488]]}}, "measured": ["Measured at 153 K: a = 4.300 Å, b = 15.779 Å and c = 11.201 Å (Mitchell et al., Inorganic Chemistry, 2003; COD 4313791). The relaxed volume is 0.1% larger. In the measured cell, the relaxed fractional coordinates put every atom within 0.04 Å of its measured place."], "notes_on_the_results": {"notes": ["Relaxed CsSmCdSe₃: space group Cmcm, 12 atoms in the primitive cell, 31.71 Å³ per atom, 5.52 g/cm³", "Neighbours: Cs has 8 Se (2 at 3.59, 4 at 3.76 and 2 at 3.83 Å). Sm has 6 Se (4 at 2.96 and 2 at 2.97 Å) [SmSe₆ octahedron, angles 87 to 93°]. Cd has 4 Se (2 at 2.62 and 2 at 2.70 Å) [CdSe₄ tetrahedron, angles 106 to 120°]. Se1 has 2 Cd at 2.70 Å, 2 Sm at 2.97 Å and 2 Cs at 3.59 Å. Se2 has 1 Cd at 2.62 Å, 2 Sm at 2.96 Å and 3 Cs (2 at 3.76 and 1 at 3.83 Å). The shortest Sm–Cd distance is 3.59 Å.", "Formation energy: −1.401 eV per atom, from bcc Cs (space group Im-3m), rhombohedral Sm (space group R-3m), hcp Cd (space group P6_3/mmc) and trigonal Se (space group P3_121).", "Magnetism: no moments survive from a start with parallel spins. Sm's 4f moment is left out, since its 4f electrons are held in the core.", "Band gap (optB86b-vdW): 1.99 eV, direct, at Γ."]}, "run_times": {"this_calculation": ["VASP, optB86b-vdW single point, 2 runs (12 atoms): 68 s (20 k-points, spin-polarised, light settings) and 2.8 min (81 k-points) on 16 vCPUs (Intel Xeon).", "The learned potential PET-OMat, finite-difference Hessian to precondition DFT's relaxation (12 atoms): 12 s on 4 vCPUs (Intel Xeon).", "VASP, optB86b-vdW relaxation (12 atoms, 20 k-points, 4 steps): 3.8 min on 16 vCPUs (Intel Xeon).", "VASP, optB86b-vdW single point with band energies (12 atoms, 24 k-points, bands at 53 k-points): 1.9 min on 16 vCPUs (AMD EPYC).", "Together these used 2.6 vCPU-hours."]}}